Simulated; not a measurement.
{"series": "Guests put into the same voids of amorphous Pd₈₀Si₂₀, in which only the guest changes", "guest": "Ti", "host": "amorphous Pd₈₀Si₂₀", "what": "One extra Ti atom, put in turn into each cell's roomiest void and the roomiest that lies 4.5 Å or more from that, and the lowest way that was found out of the place in which it comes to rest. That can be the site of a host atom, which it has pushed away. These are single hops, often uphill or with neighbours moving too, and not a path across the film.", "method": "Plane-wave PAW DFT in our DFT code, in neutral cells at the host's own lattice, with a Gaussian smearing of 0.1 eV and no vibrational terms. r²SCAN relaxed the atoms to about 0.025 eV/Å, and ran climbing-image elastic bands to 0.06, at the one k-point (¼, ¼, ¼) and without the program's default test that a top has only one unstable direction. Its energies are single points with a search for lower electronic states, on a shifted 2×2×2 mesh, with a smooth cutoff centred on 510 eV, and are extrapolated to no smearing. PBEsol and RPBE have the same structures, scaled to the host's volume in that functional, with no relaxation or search of their own, so a very low barrier can come out negative. They start from r²SCAN's state, or for a foreign guest from V to Ni afresh, with a moment on it.", "search": "The learned potential PET-MAD-S 1.6 let the guest fall, up to six times, to any lower state that it found within 2 Å or behind a barrier under 0.3 eV. It then pulled it in up to 16 directions until it rested in a well 2 Å or more away, and relaxed up to six of those paths. r²SCAN ran up to four of the lowest. From r²SCAN's start, another learned potential then made bands to up to 32 points around the guest, and r²SCAN ran up to three of the lowest. Where r²SCAN met a lower start, both searches proposed again from there, for up to six rounds in all. r²SCAN's lowest band from the last start that moves the guest 1.8 Å or more is given, with any that ends in a well preferred.", "definitions": "The solution energy is the cell's with the guest, less the host's and that of an atom of the guest's element. Where the host relaxed to a lower state once the guest was taken out, that state is the reference (host_settled_by_eV). The barrier is the path's top over its start, and the top over the element is the sum of those two. Any settling of the glass along the path counts in its top and end. An element's reference is its crystal, relaxed in each functional: hexagonal close-packed Ti. A rate is (kT/h) exp(−barrier/kT), with that prefactor assumed, for a guest that is already at the start. It ignores the hop back, and so is no rate of diffusion. Neighbours lie within 0.45 Å of the sum of the two covalent radii. Charges and volumes are Bader's, and are null where the program warned of unstable basins at or beside the guest, and for Be, whose charges proved erratic. Moments are Hirshfeld's, and in a host that is otherwise no magnet a small one on the cell alone may be an artefact. atoms_near lists those within 3.6 Å of the guest, by their x, y and z from it in Å. band is at the one k-point, and gives each image's distance of the guest from its start in Å, and its energy in eV. Of the other bands, an unfinished one was usually stopped as too high, so its top is no saddle, and one to no well ends under 0.05 eV below its top. band's_warnings are the program's own codes. estimated_change_at_a_relaxed_volume_eV comes from the pressures and the bulk modulus, and isn't included in any value.", "lab_check": "This missed its check. In 16 scored cases in Pd–Cu–Si and Fe–Ni–B glasses, the main method's mean barrier was on average 58% from the measured activation energy of diffusion (as tabulated by Faupel et al., Rev. Mod. Phys., 2003), and too low in all, where our mark was 25%. So these single hops' barriers and rates shouldn't be taken for those of long-range diffusion. Changes between guests in one glass were off by a mean of 0.84 eV, or 95% of their measured size, and 29 of the 45 over 0.3 eV had the right sign. No solution energy was checked.", "known_errors": "Sites differ, so in nitrides and carbides a case's mean solution energy has a standard error of about 0.24 eV (34% of its typical size), and its mean barrier one of 0.23 eV (18%). In other hosts those are 0.16 eV (26%) and 0.18 eV (16%). A missed path leaves a barrier too high, and a missed site leaves a solution energy too high and usually its barrier too low. A settling of the glass that no run exposed counts as binding, and leaves a solution energy too low. The later rounds of the search lowered the first round's top by over 0.1 eV in 161 of 791 voids. In 5% of hops the motion across the top is chiefly the host's, so the barrier of the guest's own step may differ. In 15 cases, a search twice as hard from another seed moved 90 solution energies by a mean of 0.24 eV (31% of their mean size): 22 down and 14 up by over 0.1 eV, and at worst by 2.0. It moved 88 barriers by a mean of 0.29 eV (22% of their mean size): 22 down and 24 up by over 0.1 eV, and at worst by 2.5. It moved those 15 cases' mean barriers by a mean of 0.16 eV (12% of their mean size). Going from the one k-point to the mesh moved 1309 barriers of voids and vacancies by a mean of 0.05 eV (5% of their mean size), and a 3×3×3 mesh then moved 16 voids' barriers by a mean of 0.02 eV (1% of their mean size). VASP's r²SCAN, on the same structures, differed from 23 barriers by a mean of 0.005 eV (0.5% of their mean size). The test of a top's order left 13 voids' barriers unchanged, 12 of them in metallic glasses. Three more, in trial cells of nitrides, gave no comparison, as the repeat found a lower start. No larger cell was tried.", "the_host": {"cells": "3 periodic cells with no surface, chosen from four or five for a low energy and no strong Bragg peak, though so small a cell can be partly ordered or demixed. Learned potentials quenched them from the melt (NEP89, under 1 GPa, at about 2 and 8 K/ps). The learned PET-MAD-S 1.6 annealed each briefly and kept whichever of 490 or more local disturbances, swaps of unlike atoms among them, lowered it, and r²SCAN relaxed it to about zero stress. Such a glass can still settle further, and a deposited film can be more porous, less pure or crystalline.", "atoms_in_a_cell": {"Pd": 80, "Si": 20}, "in_r²SCAN_without_spin": {"density_g_cm3": 10.2, "one_cell's_rough_bulk_modulus_GPa": 170, "states_at_the_Fermi_level_per_eV_and_atom": 0.42, "mean_Bader_charges_e": {"Pd": -0.27, "Si": 1.08}}}, "over_the_voids": {"solution_energy_eV": {"count": 6, "mean": {"r²SCAN": -1.14, "PBEsol": -1.25, "RPBE": -1.1}, "r²SCAN's_range": [-1.42, -0.75], "r²SCAN's_standard_error": 0.11, "methods'_agreement_beyond_0.05_eV": {"on_each_member's_sign": {"agree": 6, "disagree": 0}, "on_each_pair's_order": {"agree": 11, "disagree": 0, "too_close_to_tell": 4}}}, "barrier_eV": {"count": 6, "mean": {"r²SCAN": 0.74, "PBEsol": 0.8, "RPBE": 0.69}, "r²SCAN's_range": [0.49, 0.92], "r²SCAN's_standard_error": 0.08, "methods'_agreement_beyond_0.05_eV": {"on_each_member's_sign": {"agree": 6, "disagree": 0}, "on_each_pair's_order": {"agree": 12, "disagree": 1, "too_close_to_tell": 2}}}, "top_over_the_element_eV": {"count": 6, "mean": {"r²SCAN": -0.41, "PBEsol": -0.45, "RPBE": -0.41}, "r²SCAN's_range": [-0.61, -0.25], "r²SCAN's_standard_error": 0.05, "methods'_agreement_beyond_0.05_eV": {"on_each_member's_sign": {"agree": 6, "disagree": 0}, "on_each_pair's_order": {"agree": 10, "disagree": 2, "too_close_to_tell": 3}}}}, "voids": [{"cell": 1, "solution_energy_eV": {"r²SCAN": -0.75, "PBEsol": -0.86, "RPBE": -0.72}, "barrier_eV": {"r²SCAN": 0.5, "PBEsol": 0.6, "RPBE": 0.48}, "top_over_the_element_eV": {"r²SCAN": -0.25, "PBEsol": -0.26, "RPBE": -0.24}, "end_over_start_eV": {"r²SCAN": 0.05, "PBEsol": 0.17, "RPBE": -0.01}, "log10_of_the_hop's_rate_per_s": {"100 °C": {"r²SCAN": 6.1, "PBEsol": 4.8, "RPBE": 6.4, "spread": 1.6}, "400 °C": {"r²SCAN": 9.4, "PBEsol": 8.7, "RPBE": 9.5, "spread": 0.8}}, "in_r²SCAN": {"start's_distance_from_the_void_Å": 0.9, "at_the_start": {"neighbours": {"Pd": {"count": 10, "shortest_Å": 2.34, "mean_Å": 2.73}, "Si": {"count": 3, "shortest_Å": 2.74, "mean_Å": 2.92}}, "charge_e": 1.56, "volume_Å³": 9.0, "moment_μB": 0.0}, "host_atoms_displaced_over_1_Å_at_the_start": {}, "rise_in_the_cell's_pressure_on_insertion_GPa": 1.92, "estimated_change_at_a_relaxed_volume_eV": {"solution_energy": -0.1, "barrier": -0.05}, "at_the_top": {"neighbours": {"Pd": {"count": 9, "shortest_Å": 2.35, "mean_Å": 2.7}, "Si": {"count": 2, "shortest_Å": 2.91, "mean_Å": 2.98}}, "charge_e": 1.56, "volume_Å³": 9.3, "moment_μB": 0.0}, "moving_most_across_the_top": "the guest", "at_the_end": {"neighbours": {"Pd": {"count": 11, "shortest_Å": 2.39, "mean_Å": 2.74}, "Si": {"count": 1, "shortest_Å": 2.73, "mean_Å": 2.73}}, "charge_e": 1.56, "volume_Å³": 9.0, "moment_μB": 0.0}, "jump_Å": 2.83, "neighbours_left_behind": 8, "other_atoms_that_moved_over_1_Å": [], "band": [[0.0, 0.0], [0.2, 0.09], [0.7, 0.41], [1.1, 0.55], [1.5, 0.53], [1.9, 0.57], [2.3, 0.44], [2.6, 0.19], [2.7, 0.11], [2.8, 0.02], [2.8, -0.01]], "other_bands'_tops_eV": ["0.64", "0.95 (unfinished)", "1.30 (unfinished)", "1.31 (unfinished)", "1.64 (unfinished)"], "moved_with_spin": false, "rise_in_the_cell's_pressure_from_start_to_top_GPa": 0.44}}, {"cell": 1, "solution_energy_eV": {"r²SCAN": -1.25, "PBEsol": -1.34, "RPBE": -1.21}, "barrier_eV": {"r²SCAN": 0.92, "PBEsol": 1.0}, "top_over_the_element_eV": {"r²SCAN": -0.33, "PBEsol": -0.34, "RPBE": -0.33}, "end_over_start_eV": {"r²SCAN": 0.48, "PBEsol": 0.46, "RPBE": 0.53}, "log10_of_the_hop's_rate_per_s": {"100 °C": {"r²SCAN": 0.4, "PBEsol": -0.6, "RPBE": 1.0, "spread": 1.6}, "400 °C": {"r²SCAN": 6.2, "PBEsol": 5.7, "RPBE": 6.6, "spread": 0.9}}, "in_r²SCAN": {"start's_distance_from_the_void_Å": 0.9, "at_the_start": {"neighbours": {"Pd": {"count": 10, "shortest_Å": 2.47, "mean_Å": 2.72}, "Si": {"count": 2, "shortest_Å": 2.82, "mean_Å": 2.83}}, "charge_e": 1.56, "volume_Å³": 9.2, "moment_μB": 0.0, "atoms_near": "Pd 0.88 -2.29 0.27; Pd -1.33 2.16 0.42; Pd -1.04 0.89 -2.23; Pd 1.46 1.31 1.74; Pd -1.53 -1.71 -1.30; Pd 1.10 -0.78 -2.28; Pd 1.51 2.02 -0.85; Pd -0.80 -1.36 2.21; Si 1.64 -0.97 2.08; Si -2.35 0.23 1.57; Pd 2.85 -0.40 -0.20; Pd -3.27 0.38 -0.56; Si -0.38 3.04 -1.77"}, "host_atoms_displaced_over_1_Å_at_the_start": {"Pd": 1, "Si": 1}, "rise_in_the_cell's_pressure_on_insertion_GPa": 1.88, "estimated_change_at_a_relaxed_volume_eV": {"solution_energy": -0.1, "barrier": -0.05}, "at_the_top": {"neighbours": {"Pd": {"count": 10, "shortest_Å": 2.34, "mean_Å": 2.8}, "Si": {"count": 1, "shortest_Å": 3.14, "mean_Å": 3.14}}, "charge_e": 1.56, "volume_Å³": 9.4, "moment_μB": 0.0, "atoms_near": "Pd 2.20 -0.71 0.35; Pd -0.99 -1.38 -1.61; Pd -0.28 2.41 0.03; Pd -1.00 0.70 2.19; Pd -1.16 -2.01 1.16; Pd 1.65 1.25 -1.63; Si 1.94 -1.70 -1.79; Pd 2.30 1.81 1.15; Si -3.06 -0.26 1.12; Pd -2.99 0.43 -1.33; Pd 1.00 -3.18 -0.15; Pd 1.66 -0.14 2.94; Pd -1.03 1.06 -3.19"}, "moving_most_across_the_top": "the guest", "at_the_end": {"neighbours": {"Pd": {"count": 10, "shortest_Å": 2.46, "mean_Å": 2.68}, "Si": {"count": 2, "shortest_Å": 2.98, "mean_Å": 3.04}}, "charge_e": 1.57, "volume_Å³": 9.0, "moment_μB": 0.0}, "jump_Å": 2.53, "neighbours_left_behind": 6, "other_atoms_that_moved_over_1_Å": ["Pd 2.2", "Si 1.5", "Pd 1.1"], "band": [[0.0, 0.0], [0.4, 0.33], [1.4, 0.78], [1.7, 0.67], [2.0], [2.3, 0.85], [2.5, 0.63]], "other_bands'_tops_eV": ["1.46", "1.63", "1.63", "1.68", "1.64 (unfinished)"], "moved_with_spin": false, "rise_in_the_cell's_pressure_from_start_to_top_GPa": 0.43}}, {"cell": 2, "solution_energy_eV": {"r²SCAN": -1.27, "PBEsol": -1.41, "RPBE": -1.19}, "barrier_eV": {"r²SCAN": 0.81, "PBEsol": 0.93, "RPBE": 0.72}, "top_over_the_element_eV": {"r²SCAN": -0.46, "PBEsol": -0.48, "RPBE": -0.47}, "end_over_start_eV": {"r²SCAN": 0.02, "PBEsol": 0.33, "RPBE": -0.06}, "log10_of_the_hop's_rate_per_s": {"100 °C": {"r²SCAN": 2.0, "PBEsol": 0.3, "RPBE": 3.1, "spread": 2.8}, "400 °C": {"r²SCAN": 7.1, "PBEsol": 6.2, "RPBE": 7.7, "spread": 1.5}}, "in_r²SCAN": {"start's_distance_from_the_void_Å": 0.5, "at_the_start": {"neighbours": {"Pd": {"count": 11, "shortest_Å": 2.46, "mean_Å": 2.78}, "Si": {"count": 2, "shortest_Å": 2.82, "mean_Å": 2.88}}, "charge_e": 1.58, "volume_Å³": 9.2, "moment_μB": 0.0}, "host_atoms_displaced_over_1_Å_at_the_start": {"Pd": 2, "Si": 2}, "rise_in_the_cell's_pressure_on_insertion_GPa": 1.66, "estimated_change_at_a_relaxed_volume_eV": {"solution_energy": -0.08, "barrier": -0.04}, "at_the_top": {"neighbours": {"Pd": {"count": 10, "shortest_Å": 2.43, "mean_Å": 2.76}, "Si": {"count": 2, "shortest_Å": 2.91, "mean_Å": 2.92}}, "charge_e": 1.57, "volume_Å³": 9.5, "moment_μB": 0.0, "atoms_near": "Pd -0.01 1.55 1.87; Pd 2.00 -0.75 1.31; Pd -0.35 2.01 -1.64; Pd -1.65 -0.27 -2.03; Pd 0.03 -2.30 -1.33; Pd -2.34 1.37 0.22; Pd -2.27 -1.45 0.40; Pd 2.54 0.10 -1.39; Si 0.69 -0.23 -2.81; Si -0.17 -0.73 2.83; Pd -0.27 -2.75 1.67; Pd 2.46 2.06 0.49; Si 1.62 -2.89 0.21"}, "moving_most_across_the_top": "the guest", "at_the_end": {"neighbours": {"Pd": {"count": 10, "shortest_Å": 2.43, "mean_Å": 2.73}, "Si": {"count": 2, "shortest_Å": 2.98, "mean_Å": 3.02}}, "charge_e": 1.58, "volume_Å³": 9.3, "moment_μB": 0.0}, "jump_Å": 2.34, "neighbours_left_behind": 6, "other_atoms_that_moved_over_1_Å": ["Pd 2.0", "Si 1.8", "Si 1.5", "Pd 1.3", "Pd 1.3", "Pd 1.3", "Pd 1.0", "Pd 1.0", "Pd 1.0"], "band": [[0.0, 0.0], [0.1, 0.06], [0.4, 0.4], [1.1, 0.7], [1.4, 0.64], [1.4, 0.63], [1.5, 0.57], [1.5, 0.4], [1.6, 0.36], [2.0, 0.25], [2.3, 0.16]], "other_bands'_tops_eV": ["0.70", "1.08", "0.98 (unfinished)", "1.17 (unfinished)", "1.21 (unfinished)", "1.51 (unfinished)"], "moved_with_spin": false, "rise_in_the_cell's_pressure_from_start_to_top_GPa": 0.4}}, {"cell": 2, "solution_energy_eV": {"r²SCAN": -0.85, "RPBE": -0.84}, "barrier_eV": {"r²SCAN": 0.49, "PBEsol": 0.32, "RPBE": 0.47}, "top_over_the_element_eV": {"r²SCAN": -0.36, "PBEsol": -0.56, "RPBE": -0.37}, "end_over_start_eV": {"r²SCAN": -0.27, "PBEsol": -0.37, "RPBE": -0.18}, "log10_of_the_hop's_rate_per_s": {"100 °C": {"r²SCAN": 6.2, "PBEsol": 8.5, "RPBE": 6.5, "spread": 2.3}, "400 °C": {"r²SCAN": 9.5, "PBEsol": 10.7, "RPBE": 9.6, "spread": 1.2}}, "in_r²SCAN": {"start's_distance_from_the_void_Å": 0.7, "at_the_start": {"neighbours": {"Pd": {"count": 11, "shortest_Å": 2.34, "mean_Å": 2.77}, "Si": {"count": 1, "shortest_Å": 2.74, "mean_Å": 2.74}}, "charge_e": 1.56, "volume_Å³": 9.1, "moment_μB": 0.0, "atoms_near": "Pd -0.05 0.47 -2.29; Pd 1.03 -1.78 1.24; Pd -1.98 1.51 0.25; Pd -2.13 -1.02 -1.15; Pd 1.87 -1.26 -1.36; Pd 2.58 0.55 0.48; Pd 0.61 2.56 -0.67; Pd -1.17 -0.27 2.44; Si 1.13 0.35 2.47; Pd 0.12 2.42 1.98; Pd -0.21 -2.64 -2.07; Pd -1.84 -2.62 1.10; Si -3.22 -0.46 0.99"}, "host_atoms_displaced_over_1_Å_at_the_start": {}, "rise_in_the_cell's_pressure_on_insertion_GPa": 2.17, "estimated_change_at_a_relaxed_volume_eV": {"solution_energy": -0.13, "barrier": 0.04}, "at_the_top": {"neighbours": {"Pd": {"count": 9, "shortest_Å": 2.31, "mean_Å": 2.72}}, "charge_e": 1.54, "volume_Å³": 9.6, "moment_μB": 0.0, "atoms_near": "Pd 2.00 0.11 -1.16; Pd -0.37 -2.26 -0.58; Pd -1.88 -0.92 1.36; Pd -0.66 2.19 1.06; Pd -0.09 2.08 -1.73; Pd -2.48 0.79 -0.78; Pd 2.24 -0.98 1.43; Pd -0.75 -0.18 -3.01; Si -0.09 0.79 3.09; Pd 1.94 1.65 2.25; Pd 2.10 2.73 -0.19; Pd 0.21 -1.46 3.19"}, "moving_most_across_the_top": "the guest", "at_the_end": {"neighbours": {"Pd": {"count": 10, "shortest_Å": 2.38, "mean_Å": 2.75}, "Si": {"count": 1, "shortest_Å": 2.88, "mean_Å": 2.88}}, "charge_e": 1.58, "volume_Å³": 9.5, "moment_μB": 0.0}, "jump_Å": 2.22, "neighbours_left_behind": 6, "other_atoms_that_moved_over_1_Å": ["Si 1.9", "Pd 1.4", "Pd 1.2"], "band": [[0.0, 0.0], [0.4, 0.12], [0.7, 0.39], [0.8, 0.1], [0.9, 0.25], [1.5, 0.43], [1.9, 0.38], [2.0, 0.19], [2.1, 0.1], [2.3, 0.01], [2.2, -0.11]], "other_bands'_tops_eV": ["0.98", "0.99", "0.65 (unfinished)", "0.79 (unfinished)", "0.87 (unfinished)"], "moved_with_spin": false, "rise_in_the_cell's_pressure_from_start_to_top_GPa": -0.34}}, {"cell": 3, "took_the_site_of_a_host_atom": "Pd", "barrier_eV": {"PBEsol": 1.1, "RPBE": 0.83}, "end_over_start_eV": {"PBEsol": 0.25, "RPBE": 0.18}, "log10_of_the_hop's_rate_per_s": {"100 °C": {"r²SCAN": 1.0, "PBEsol": -2.0, "RPBE": 1.7, "spread": 3.7}, "400 °C": {"r²SCAN": 6.6, "PBEsol": 4.9, "RPBE": 6.9, "spread": 2.0}}, "in_r²SCAN": {"start's_distance_from_the_void_Å": 1.9, "at_the_start": {"neighbours": {"Pd": {"count": 10, "shortest_Å": 2.45, "mean_Å": 2.77}, "Si": {"count": 2, "shortest_Å": 2.77, "mean_Å": 2.88}}, "charge_e": 1.59, "volume_Å³": 9.4, "moment_μB": 0.0, "atoms_near": "Pd 0.95 2.12 0.77; Pd 0.11 -1.38 -2.09; Pd -2.12 -1.45 -0.25; Pd -1.43 0.96 -1.96; Pd -0.60 -1.70 1.96; Pd 1.64 -2.10 0.40; Pd 1.40 1.26 -1.97; Si 1.54 -0.35 2.28; Si -2.46 0.22 1.70; Pd -0.46 0.87 2.85; Si -0.15 2.93 -1.18; Pd -1.82 2.49 0.81; Pd 3.19 0.49 0.55; Pd 2.86 -1.05 -1.83"}, "host_atoms_displaced_over_1_Å_at_the_start": {"Pd": 6, "Si": 3}, "rise_in_the_cell's_pressure_on_insertion_GPa": 1.74, "estimated_change_at_a_relaxed_volume_eV": {"solution_energy": -0.09, "barrier": -0.08}, "at_the_top": {"neighbours": {"Pd": {"count": 9, "shortest_Å": 2.4, "mean_Å": 2.65}, "Si": {"count": 2, "shortest_Å": 3.02, "mean_Å": 3.04}}, "charge_e": 1.57, "volume_Å³": 9.2, "moment_μB": 0.0}, "moving_most_across_the_top": "the guest", "at_the_end": {"neighbours": {"Pd": {"count": 10, "shortest_Å": 2.46, "mean_Å": 2.68}, "Si": {"count": 2, "shortest_Å": 2.96, "mean_Å": 2.97}}, "charge_e": 1.57, "volume_Å³": 9.2, "moment_μB": 0.0}, "jump_Å": 2.3, "neighbours_left_behind": 6, "other_atoms_that_moved_over_1_Å": ["Pd 1.8", "Pd 1.7", "Pd 1.3", "Pd 1.1"], "band": [[0.0, 0.0], [0.4, 0.04], [0.8, 0.25], [0.9, 0.65], [1.4, 0.89], [2.1, 0.49], [2.3, 0.12]], "other_bands'_tops_eV": ["0.96", "0.96", "1.50", "1.25 (unfinished)", "1.61 (unfinished)"], "moved_with_spin": false, "rise_in_the_cell's_pressure_from_start_to_top_GPa": 0.68}}, {"cell": 3, "took_the_site_of_a_host_atom": "Pd", "doubts": ["Some of these results are doubtful; see the notes after them."], "solution_energy_eV": {"r²SCAN": -1.42, "PBEsol": -1.51, "RPBE": -1.36}, "barrier_eV": {"r²SCAN": 0.81, "PBEsol": 0.82, "RPBE": 0.75}, "top_over_the_element_eV": {"r²SCAN": -0.61, "PBEsol": -0.69, "RPBE": -0.61}, "end_over_start_eV": {"r²SCAN": 0.28, "PBEsol": 0.18, "RPBE": 0.29}, "log10_of_the_hop's_rate_per_s": {"100 °C": {"r²SCAN": 2.0, "PBEsol": 1.8, "RPBE": 2.8, "spread": 1.0}, "400 °C": {"r²SCAN": 7.1, "PBEsol": 7.0, "RPBE": 7.6, "spread": 0.6}}, "in_r²SCAN": {"start's_distance_from_the_void_Å": 1.6, "at_the_start": {"neighbours": {"Pd": {"count": 11, "shortest_Å": 2.43, "mean_Å": 2.77}, "Si": {"count": 1, "shortest_Å": 2.98, "mean_Å": 2.98}}, "charge_e": 1.58, "volume_Å³": 9.4, "moment_μB": 0.0, "atoms_near": "Pd 1.18 0.38 2.10; Pd 1.09 1.67 -1.58; Pd 0.56 -2.42 0.59; Pd -1.53 0.87 1.86; Pd -1.87 1.66 -0.80; Pd 1.41 -1.03 -1.97; Pd -2.48 -1.03 0.17; Si -0.82 0.84 -2.74; Pd 2.98 0.21 -0.06; Pd -0.11 2.91 0.77; Pd -1.16 -1.56 -2.41; Pd -1.17 -1.65 2.62; Si 2.76 -1.38 1.65"}, "host_atoms_displaced_over_1_Å_at_the_start": {"Pd": 17, "Si": 8}, "rise_in_the_cell's_pressure_on_insertion_GPa": 1.83, "estimated_change_at_a_relaxed_volume_eV": {"solution_energy": -0.1, "barrier": -0.05}, "at_the_top": {"neighbours": {"Pd": {"count": 11, "shortest_Å": 2.44, "mean_Å": 2.75}}, "charge_e": 1.58, "volume_Å³": 9.4, "moment_μB": 0.0, "atoms_near": "Pd -1.73 -0.61 1.61; Pd 0.86 -0.22 -2.31; Pd 0.97 -1.15 2.08; Pd -2.42 0.11 -0.90; Pd -1.04 2.42 0.31; Pd 2.31 1.11 0.74; Pd -0.15 -2.71 0.16; Pd 2.47 -1.43 -0.29; Pd 1.15 2.27 -1.38; Pd 0.31 1.37 2.56; Si -1.35 -0.90 -2.81; Pd -1.14 1.61 -2.80"}, "moving_most_across_the_top": "Pd, 5.5 Å from the guest", "at_the_end": {"neighbours": {"Pd": {"count": 10, "shortest_Å": 2.5, "mean_Å": 2.76}, "Si": {"count": 1, "shortest_Å": 2.87, "mean_Å": 2.87}}, "charge_e": 1.58, "volume_Å³": 9.8, "moment_μB": 0.0}, "jump_Å": 2.29, "neighbours_left_behind": 7, "other_atoms_that_moved_over_1_Å": ["Pd 3.4", "Pd 2.9", "Pd 2.5"], "band": [[0.0, 0.0], [0.6, 0.43], [1.3, 0.49], [1.3, 0.47], [0.7, 0.46], [1.2, 0.63], [1.7, 0.82], [1.8], [2.0, 0.65], [2.4, 0.43], [2.3, 0.26]], "other_bands'_tops_eV": ["1.11", "1.61", "1.18 (unfinished)", "1.42 (unfinished)", "1.53 (unfinished)", "1.89 (unfinished)"], "proposed_paths_that_gave_no_band": 1, "moved_with_spin": false, "rise_in_the_cell's_pressure_from_start_to_top_GPa": 0.44}, "notes_on_the_results": {"doubts": ["The motion across the top is chiefly that of other atoms, so the barrier of the hopping atom's own step may differ."]}}], "run_times": ["a search for paths on the learned potential PET-MAD-S 1.6 (101 atoms): 3,166 s on 16 vCPUs (AMD EPYC).", "r²SCAN relaxations and elastic bands in our DFT code, for a guest in a void, 15 runs (101 atoms): 48 to 138 s each on one H100.", "searches for saddles and their ends with a learned potential, and not DFT, 7 runs (101 atoms): 97 to 192 s each on one shared H100.", "searches for lower electronic states, and single points in r²SCAN, PBEsol and RPBE, in our DFT code, 8 runs (100 to 101 atoms): 32 to 94 s each on one H100.", "a search for paths on the learned potential PET-MAD-S 1.6, 2 runs (101 atoms): 1,686 to 2,133 s each on 4 vCPUs (AMD EPYC).", "r²SCAN relaxation of an element's crystal in our DFT code (2 atoms): 12 s on 8 vCPUs (AMD EPYC).", "PBEsol relaxation of an element's crystal in our DFT code (2 atoms): 8 s on 8 vCPUs (AMD EPYC).", "RPBE relaxation of an element's crystal in our DFT code (2 atoms): 8 s on 8 vCPUs (AMD EPYC).", "searches for lower electronic states, and single points in r²SCAN, PBEsol and RPBE, in our DFT code, 2 runs (100 atoms): 31 to 34 s each on one H200."]}